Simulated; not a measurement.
{"formula": "PtS2", "space_group": "P-3m1", "property": "band gap under pressure", "method": {"name": "r²SCAN+rVV10, from cells of slightly less and more volume with the shape and atoms relaxed, at 0 K", "program": "dft", "known_error": "In our tests of r²SCAN on nine mostly stiff crystals without moments, the gap's dE/d ln V was on average 1.0 eV from the measured one and its dE/dP 7 meV per GPa, though a soft crystal's error per GPa can be many times that."}, "notes": ["Its molecules, chains or layers are only weakly bound to one another, so the modulus, and any slope per GPa, is rough.", "The slopes leave out spin–orbit coupling, which can change them."], "caution": "The crystal's structure or ground state is in some doubt; see the notes after the results.", "structure": {"cell": {"a": 3.552, "c": 5.128}, "sites": [["Pt", "1a", 0, 0, 0], ["S", "2d", "1/3", "2/3", 0.2391]], "relaxed_in": "r²SCAN+rVV10", "starting_structure": "a calculated one from the Open Quantum Materials Database"}, "values": {"gap_slope_with_pressure_meV_per_GPa": null, "gap_slope_with_log_volume_eV": null, "least_direct_gap_slope_with_log_volume_eV": 3.38, "hydrostatic_bulk_modulus_GPa": 23.9}, "ground_state": {"method": "r²SCAN+rVV10", "program": "dft", "energy_above_hull_meV_per_atom": 0, "band_gap_eV": 0.78, "band_gap_with_spin_orbit_eV": 0.83, "magnetic_order": "none"}, "notes_on_the_results": {"notes": ["With 2% less and more volume (steps of 0.02 in ln V), and the shape and atoms relaxed, the pressure changes by +0.52 and −0.43 GPa, which is a bulk modulus of 23.9 GPa. Each 1% of volume changes a by −0.02% and c by 1.03%.", "The r²SCAN+rVV10 gap changes by −137 meV when squeezed and by +103 meV when stretched. Those make no single slope, as the top of the valence bands moves to another k-point when squeezed. The squeezed side alone gives a dE/d ln V of 6.85 eV and the stretched side 5.14, and neither counts as a result.", "The least direct gap changes by −64 meV when squeezed and by +71 meV when stretched, so its dE/d ln V is 3.38 eV and its dE/dP is −141.2 meV per GPa.", "The remaining notes are on the crystal's structure and ground state.", "The crystal's relaxation began in space group C2/m with 3 atoms in the primitive cell, and ended within 0.03 Å of the higher symmetry of space group P-3m1.", "At its size, the gap in r²SCAN+rVV10 is typically 20 to 40% too narrow, by our tests, and can be under half the real one."]}, "run_times": {"this_property": ["r²SCAN+rVV10 relaxation in a fixed cell, 5 runs (3 atoms, 864 k-points): from 7 s (1 step) to 11 s (3 steps) on 4 vCPUs (AMD EPYC), summing to 44 s.", "r²SCAN+rVV10 single point with band energies, 3 runs (3 atoms): from 5 s to 6 s (both of those: 450 k-points, bands at 64 k-points) on 4 vCPUs (AMD EPYC), summing to 16 s.", "Together these used 4.0 vCPU-minutes."]}}